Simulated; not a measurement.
{"material": "amorphous SiO₂/largely crystalline HfO₂ with an oxide layer of 75% Ra and 25% Ta", "family": "dipole layers between amorphous silica and largely crystalline hafnia", "design": {"dopant": "Ra", "codopant": "Ta", "share": 25}, "added_cations_1e14_per_cm2": {"Ra": 5.44, "Ta": 1.81}, "method": "Learned potentials made this structure. NEP89 quenched the two films, and PET-MAD relaxed them, and then, with every mass set to 25 u, melted the middle of the stack at 5000 K, held it at 3200 K for 4.5 ps, cooled it to 1400 K in 9 ps and then to 100 K, and relaxed it. r²SCAN at 500 eV (PAW, Γ point, dipole correction) then relaxed it for up to 12 steps, towards 0.12 eV/Å. Atoms tagged 0 stayed where the potentials put them, and those tagged 2 moved as one body. The undoped stacks' and crystalline oxides' values were calculated beforehand in the DFT code, with the same PAW files. A threshold shift is the vacuum step of a blank, which is the same stack with a layer of HfO₂, less this stack's.", "check_against_measurements": "This method missed its check: for six elements, differences between mean shifts were 0.32 V off, where 0.25 was allowed and predicting no change gives 0.44. That supports a large change's direction, and not its size. The other quantities are unchecked. No measured shift was compared for Ra.", "limits": "There is no silicon channel, gate metal or fixed charge, and the layer was put at the interface by hand. The potentials have no explicit long-range electrostatics. PET-MAD's energies favour large dipoles more than r²SCAN's do, so it probably exaggerates differences between layers. The slab's free faces can set its gap. The melt's height is fixed by an assumed volume for each oxide, which the added thickness mostly repeats.", "note": "This is one small glass. Its step scatters from glass to glass by 0.6 to 1.2 V, depending on the layer, so only the mean of many is a prediction. A state's shares are as the DFT code divides it among the atoms, and another division would give other shares.", "zero_of_the_shifts": "The blank only adds HfO₂ to HfO₂, which should shift nothing, yet its vacuum step lies 0.26 ± 0.05 V from that of the stack with no layer, for an unknown cause. So the zero of these shifts is unsure by about that much, and those from the blank were mostly more negative than the measured ones.", "threshold_shift_of_all_cells_V": {"mean": -0.951, "standard_error": 0.089, "cells": 128, "mean_from_the_stack_with_no_layer": -0.686}, "r2SCAN": {"vacuum_step_hafnia_less_silica_eV": -0.55, "slab_gap_eV": 4.051, "highest_filled_state_shares": {"O": 0.95, "Si": 0.0, "Hf": 0.03, "Ta": 0.0, "Ra": 0.01}, "lowest_empty_state_shares": {"O": 0.39, "Si": 0.0, "Hf": 0.58, "Ta": 0.01, "Ra": 0.02}, "threshold_shift_V": -0.448, "largest_force_left_eV_per_angstrom": 0.116, "dopants": {"Ra": {"effective_coordination_number": 5.98, "oxygen_bond_angstrom": 2.823, "share_of_its_oxygens_on_Si": 0.12, "share_of_its_oxygens_on_Hf": 0.85}, "Ta": {"effective_coordination_number": 4.18, "oxygen_bond_angstrom": 1.876, "share_of_its_oxygens_on_Si": 0.44, "share_of_its_oxygens_on_Hf": 0.33}}, "Si_O_Si_bridges": 44, "oxygens_on_one_Si": 8, "O_O_bonds": 0}, "structure_from_the_learned_potentials": {"cell_angstrom": [10.5, 10.5, 30.0], "elements": "O O Si Si Si Si O Si O O O Si O O O O O O O O Si Si Si Si O O O O O O O Si O O O O O O Si O Si O O O Si Si Si Si O O Si Si Si O O O Si O O O O O O Si Si Si O O O O O O Hf O O O Hf O Hf O O Hf Hf O Hf O O O O Hf O Hf Hf O O O O O O O O O O O O O O O O Hf O O Hf Hf O Hf O O O O Hf Hf Hf O Hf Hf Hf Hf O O O O O O Hf O O O O Hf Hf O O Hf O Ta O O O Ra Ra O Ra Ra Ta O O O O O O Ra Ra", "tags": "0100001111100111010100100100001000100110110110111110111110110001001100001121112222212221222111221122212121111112122221121212122112112221121121211111111111111111111", "positions_angstrom": [[1.488, 1.186, 6.926], [2.135, 2.918, 11.168], [5.208, 3.607, 6.27], [2.001, 6.512, 8.491], [0.108, 1.765, 7.62], [2.524, 10.424, 6.7], [0.514, 1.861, 9.204], [10.151, 1.388, 13.743], [3.743, 4.485, 12.439], [3.138, 2.302, 13.649], [8.517, 1.542, 13.639], [10.142, 4.735, 7.92], [2.964, 9.984, 8.219], [7.318, 8.361, 10.777], [4.641, 2.125, 11.521], [6.742, 0.826, 11.973], [0.076, 7.246, 5.126], [6.758, 8.136, 16.623], [6.92, 10.474, 6.138], [6.741, 3.348, 13.166], [5.449, 0.636, 6.472], [6.545, 5.991, 6.412], [4.474, 5.775, 11.769], [3.738, 6.014, 6.135], [5.057, 3.62, 7.886], [6.699, 3.68, 9.683], [7.717, 6.801, 5.656], [5.443, 2.107, 5.793], [2.614, 6.814, 5.302], [1.752, 9.341, 5.768], [2.157, 7.2, 9.897], [5.653, 4.68, 8.95], [9.348, 0.839, 7.111], [1.266, 7.563, 7.495], [4.775, 10.141, 10.509], [9.539, 5.99, 7.1], [3.376, 6.123, 7.72], [3.273, 1.51, 9.409], [8.128, 4.028, 10.279], [9.103, 8.836, 6.241], [3.421, 2.928, 12.194], [9.294, 7.396, 9.982], [10.342, 3.314, 7.14], [10.402, 10.445, 13.011], [7.558, 2.158, 12.469], [9.23, 7.217, 6.056], [1.846, 1.677, 10.132], [5.112, 0.595, 11.81], [4.816, 5.407, 10.184], [9.219, 4.334, 9.183], [0.391, 9.874, 11.566], [4.172, 0.146, 9.097], [1.871, 7.112, 11.472], [8.494, 2.816, 11.291], [7.904, 5.418, 11.131], [8.408, 7.093, 12.827], [8.244, 7.031, 11.229], [7.96, 9.428, 8.336], [1.548, 0.33, 10.999], [9.603, 9.88, 10.532], [6.523, 4.466, 5.844], [3.907, 4.44, 5.707], [3.986, 0.092, 5.952], [8.541, 8.89, 9.767], [1.427, 7.761, 5.878], [8.323, 10.082, 6.909], [5.732, 6.154, 12.697], [3.387, 6.973, 12.05], [5.176, 6.732, 5.945], [1.083, 5.178, 8.531], [6.45, 5.825, 8.062], [5.37, 0.556, 8.092], [7.281, 1.03, 20.508], [2.794, 2.947, 19.788], [7.517, 4.21, 23.051], [1.356, 8.795, 16.462], [2.842, 4.997, 19.041], [9.391, 5.325, 21.239], [7.517, 7.991, 24.43], [0.522, 6.745, 22.849], [4.017, 4.216, 23.061], [5.768, 5.327, 23.335], [4.015, 7.994, 24.436], [9.607, 7.482, 17.664], [5.767, 0.083, 23.343], [0.517, 4.215, 23.061], [9.267, 1.446, 24.823], [5.583, 0.065, 21.202], [2.266, 1.45, 24.83], [4.017, 2.746, 24.454], [5.767, 1.448, 24.821], [0.543, 6.432, 20.801], [1.094, 7.803, 18.098], [2.366, 4.053, 17.425], [2.267, 9.143, 24.867], [2.267, 3.895, 24.874], [9.247, 0.334, 21.124], [10.494, 1.423, 15.282], [9.263, 3.891, 24.872], [0.52, 9.469, 23.051], [4.009, 1.497, 22.868], [4.851, 4.72, 18.596], [2.266, 6.7, 24.814], [7.034, 8.094, 19.6], [7.516, 1.493, 22.865], [0.756, 5.745, 18.914], [8.944, 10.112, 16.559], [5.634, 2.522, 20.636], [6.075, 5.589, 21.145], [7.858, 6.707, 20.662], [3.021, 6.88, 18.197], [4.005, 6.745, 22.85], [0.44, 0.081, 16.731], [0.519, 7.993, 24.435], [5.769, 9.138, 24.862], [2.267, 0.088, 23.348], [7.517, 9.465, 23.044], [0.383, 2.596, 12.987], [9.598, 7.973, 20.792], [4.015, 9.47, 23.051], [7.38, 5.245, 13.487], [0.517, 2.746, 24.455], [3.906, 1.463, 20.641], [9.268, 6.696, 24.802], [0.384, 9.632, 20.664], [9.267, 5.326, 23.334], [2.267, 5.333, 23.339], [6.368, 4.2, 19.743], [7.333, 0.101, 18.787], [5.77, 3.892, 24.873], [7.803, 5.437, 19.093], [2.157, 0.183, 21.163], [5.765, 6.698, 24.801], [0.519, 1.498, 22.868], [7.517, 2.744, 24.451], [2.237, 5.377, 21.123], [5.633, 0.301, 15.442], [9.266, 9.136, 24.86], [0.919, 1.64, 17.93], [8.018, 8.791, 17.891], [9.268, 0.082, 23.344], [2.592, 0.634, 16.066], [7.515, 6.739, 22.847], [2.849, 2.116, 17.664], [1.377, 4.92, 14.746], [4.011, 1.103, 14.935], [3.979, 0.838, 18.783], [1.634, 8.07, 20.185], [4.386, 2.499, 16.171], [4.474, 8.173, 20.381], [0.005, 2.794, 20.389], [4.474, 0.057, 13.172], [4.776, 6.215, 16.175], [7.454, 9.182, 14.271], [0.588, 4.485, 13.232], [1.038, 8.427, 11.896], [0.266, 9.696, 18.712], [7.884, 2.71, 19.516], [1.002, 5.804, 11.903], [7.132, 5.356, 15.372], [9.353, 4.726, 13.758], [7.052, 1.823, 16.795], [9.608, 5.109, 16.668]]}, "structure_after_r2SCAN": {"cell_angstrom": [10.5, 10.5, 30.0], "elements": "O O Si Si Si Si O Si O O O Si O O O O O O O O Si Si Si Si O O O O O O O Si O O O O O O Si O Si O O O Si Si Si Si O O Si Si Si O O O Si O O O O O O Si Si Si O O O O O O Hf O O O Hf O Hf O O Hf Hf O Hf O O O O Hf O Hf Hf O O O O O O O O O O O O O O O O Hf O O Hf Hf O Hf O O O O Hf Hf Hf O Hf Hf Hf Hf O O O O O O Hf O O O O Hf Hf O O Hf O Ta O O O Ra Ra O Ra Ra Ta O O O O O O Ra Ra", "tags": "0100001111100111010100100100001000100110110110111110111110110001001100001121112222212221222111221122212121111112122221121212122112112221121121211111111111111111111", "positions_angstrom": [[1.488, 1.186, 6.926], [2.155, 2.923, 11.139], [5.208, 3.607, 6.27], [2.001, 6.512, 8.491], [0.108, 1.765, 7.62], [2.524, 10.424, 6.7], [0.523, 1.868, 9.194], [10.156, 1.398, 13.709], [3.746, 4.482, 12.388], [3.17, 2.287, 13.617], [8.517, 1.569, 13.609], [10.142, 4.735, 7.92], [2.964, 9.984, 8.219], [7.348, 8.378, 10.795], [4.648, 2.117, 11.471], [6.77, 0.828, 11.897], [0.076, 7.246, 5.126], [6.82, 8.085, 16.483], [6.92, 10.474, 6.138], [6.735, 3.363, 13.013], [5.449, 0.636, 6.472], [6.545, 5.991, 6.412], [4.493, 5.781, 11.769], [3.738, 6.014, 6.135], [5.057, 3.62, 7.886], [6.703, 3.674, 9.662], [7.717, 6.801, 5.656], [5.443, 2.107, 5.793], [2.614, 6.814, 5.302], [1.752, 9.341, 5.768], [2.153, 7.207, 9.886], [5.653, 4.68, 8.95], [9.348, 0.839, 7.111], [1.266, 7.563, 7.495], [4.776, 10.13, 10.491], [9.539, 5.99, 7.1], [3.376, 6.123, 7.72], [3.281, 1.521, 9.368], [8.13, 4.026, 10.266], [9.103, 8.836, 6.241], [3.441, 2.919, 12.173], [9.292, 7.387, 9.966], [10.342, 3.314, 7.14], [10.383, 10.464, 12.949], [7.585, 2.157, 12.403], [9.23, 7.217, 6.056], [1.862, 1.685, 10.115], [5.135, 0.599, 11.78], [4.833, 5.421, 10.173], [9.21, 4.339, 9.16], [0.415, 9.885, 11.532], [4.172, 0.146, 9.097], [1.879, 7.117, 11.468], [8.54, 2.788, 11.223], [7.899, 5.419, 11.096], [8.413, 7.07, 12.821], [8.253, 7.021, 11.23], [7.96, 9.428, 8.336], [1.583, 0.328, 10.963], [9.653, 9.878, 10.465], [6.523, 4.466, 5.844], [3.907, 4.44, 5.707], [3.986, 0.092, 5.952], [8.556, 8.887, 9.766], [1.427, 7.761, 5.878], [8.323, 10.082, 6.909], [5.736, 6.155, 12.71], [3.402, 6.982, 12.014], [5.176, 6.732, 5.945], [1.083, 5.178, 8.531], [6.45, 5.825, 8.062], [5.37, 0.556, 8.092], [7.376, 1.006, 20.397], [2.907, 2.906, 19.707], [7.599, 4.188, 22.976], [1.334, 8.741, 16.352], [2.894, 4.969, 18.956], [9.452, 5.293, 21.17], [7.599, 7.969, 24.355], [0.604, 6.722, 22.773], [4.099, 4.194, 22.985], [5.85, 5.304, 23.259], [4.097, 7.972, 24.361], [9.641, 7.451, 17.648], [5.849, 0.06, 23.268], [0.599, 4.193, 22.985], [9.349, 1.423, 24.748], [5.679, 0.042, 21.133], [2.348, 1.428, 24.755], [4.099, 2.724, 24.379], [5.849, 1.425, 24.745], [0.602, 6.392, 20.725], [1.138, 7.77, 18.011], [2.428, 4.008, 17.36], [2.349, 9.12, 24.792], [2.349, 3.872, 24.798], [9.325, 0.31, 21.047], [10.528, 1.398, 15.235], [9.345, 3.868, 24.797], [0.602, 9.447, 22.975], [4.091, 1.474, 22.792], [4.913, 4.719, 18.544], [2.348, 6.677, 24.738], [7.06, 8.054, 19.515], [7.598, 1.47, 22.79], [0.813, 5.699, 18.839], [8.995, 10.075, 16.492], [5.714, 2.487, 20.528], [6.158, 5.552, 21.087], [7.914, 6.698, 20.58], [3.057, 6.861, 18.122], [4.087, 6.723, 22.775], [0.48, 0.036, 16.676], [0.601, 7.97, 24.36], [5.851, 9.116, 24.787], [2.349, 0.066, 23.273], [7.599, 9.443, 22.969], [0.391, 2.602, 12.95], [9.66, 7.946, 20.735], [4.097, 9.447, 22.975], [7.393, 5.217, 13.501], [0.599, 2.723, 24.38], [4.003, 1.403, 20.56], [9.35, 6.673, 24.727], [0.458, 9.602, 20.587], [9.349, 5.304, 23.259], [2.349, 5.31, 23.264], [6.432, 4.185, 19.669], [7.41, 0.065, 18.702], [5.852, 3.87, 24.798], [7.862, 5.425, 19.021], [2.244, 0.152, 21.099], [5.847, 6.676, 24.726], [0.601, 1.475, 22.792], [7.599, 2.721, 24.376], [2.285, 5.324, 21.05], [5.656, 0.27, 15.414], [9.348, 9.113, 24.785], [0.98, 1.59, 17.896], [8.033, 8.737, 17.786], [9.35, 0.06, 23.268], [2.634, 0.565, 16.033], [7.597, 6.716, 22.771], [2.898, 2.069, 17.637], [1.377, 4.934, 14.741], [4.055, 1.079, 14.932], [4.008, 0.727, 18.73], [1.68, 8.028, 20.129], [4.426, 2.473, 16.139], [4.459, 8.192, 20.3], [0.157, 2.789, 20.359], [4.528, 0.037, 13.134], [4.767, 6.187, 16.13], [7.415, 9.25, 14.154], [0.598, 4.491, 13.234], [1.059, 8.445, 11.876], [0.372, 9.658, 18.634], [7.966, 2.688, 19.413], [0.999, 5.827, 11.899], [7.102, 5.156, 15.361], [9.36, 4.719, 13.754], [7.212, 1.796, 16.724], [9.558, 5.032, 16.759]]}, "run_times": ["melt and quench of 2 cells with the learned potential PET-MAD, 64 runs (163 atoms): 2,093 to 5,482 s each on 4 vCPUs (AMD EPYC, Intel Xeon).", "r²SCAN relaxation, 128 runs (163 atoms): 359 to 2,235 s each on 16 vCPUs (AMD EPYC, Intel Xeon).", "HSE06 single point, 4 runs (163 atoms): 521 to 1,198 s each on 16 vCPUs (AMD EPYC, Intel Xeon)."]}